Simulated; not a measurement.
{"material": "amorphous SiO₂/largely crystalline HfO₂ with an oxide layer of 75% Sn and 25% W", "family": "dipole layers between amorphous silica and largely crystalline hafnia", "design": {"dopant": "Sn", "codopant": "W", "share": 25}, "added_cations_1e14_per_cm2": {"Sn": 5.44, "W": 1.81}, "method": "Learned potentials made this structure. NEP89 quenched the two films, and PET-MAD relaxed them, and then, with every mass set to 25 u, melted the middle of the stack at 5000 K, held it at 3200 K for 4.5 ps, cooled it to 1400 K in 9 ps and then to 100 K, and relaxed it. r²SCAN at 500 eV (PAW, Γ point, dipole correction) then relaxed it for up to 12 steps, towards 0.12 eV/Å. Atoms tagged 0 stayed where the potentials put them, and those tagged 2 moved as one body. The undoped stacks' and crystalline oxides' values were calculated beforehand in the DFT code, with the same PAW files. A threshold shift is the vacuum step of a blank, which is the same stack with a layer of HfO₂, less this stack's.", "check_against_measurements": "This method missed its check: for six elements, differences between mean shifts were 0.32 V off, where 0.25 was allowed and predicting no change gives 0.44. That supports a large change's direction, and not its size. The other quantities are unchecked. No measured shift was compared for Sn. No measured shift was compared for W.", "limits": "There is no silicon channel, gate metal or fixed charge, and the layer was put at the interface by hand. The potentials have no explicit long-range electrostatics. PET-MAD's energies favour large dipoles more than r²SCAN's do, so it probably exaggerates differences between layers. The slab's free faces can set its gap. The melt's height is fixed by an assumed volume for each oxide, which the added thickness mostly repeats.", "note": "This is one small glass. Its step scatters from glass to glass by 0.6 to 1.2 V, depending on the layer, so only the mean of many is a prediction. A state's shares are as the DFT code divides it among the atoms, and another division would give other shares.", "zero_of_the_shifts": "The blank only adds HfO₂ to HfO₂, which should shift nothing, yet its vacuum step lies 0.26 ± 0.05 V from that of the stack with no layer, for an unknown cause. So the zero of these shifts is unsure by about that much, and those from the blank were mostly more negative than the measured ones. This layer's mean shift is negative from the blank and positive from the stack with no layer, so the calculation doesn't show which way it moves a threshold.", "threshold_shift_of_all_cells_V": {"mean": -0.111, "standard_error": 0.076, "cells": 116, "mean_from_the_stack_with_no_layer": 0.153}, "left_out_of_the_mean_because": "the gap was under 0.2 eV", "r2SCAN": {"vacuum_step_hafnia_less_silica_eV": -1.736, "slab_gap_eV": 0.027, "highest_filled_state_shares": {"Si": 0.0, "O": 0.94, "Hf": 0.03, "Sn": 0.03, "W": 0.01}, "lowest_empty_state_shares": {"Si": 0.0, "O": 0.95, "Hf": 0.01, "Sn": 0.03, "W": 0.0}, "threshold_shift_V": -0.665, "largest_force_left_eV_per_angstrom": 0.085, "dopants": {"Sn": {"effective_coordination_number": 5.01, "oxygen_bond_angstrom": 2.077, "share_of_its_oxygens_on_Si": 0.21, "share_of_its_oxygens_on_Hf": 0.58}, "W": {"effective_coordination_number": 4.58, "oxygen_bond_angstrom": 1.848, "share_of_its_oxygens_on_Si": 0.18, "share_of_its_oxygens_on_Hf": 0.36}}, "Si_O_Si_bridges": 45, "oxygens_on_one_Si": 6, "O_O_bonds": 0}, "structure_from_the_learned_potentials": {"cell_angstrom": [10.5, 10.5, 30.0], "elements": "Si O O O O O Si Si Si O O Si O O O O Si O Si O O Si Si O O O Si O O Si O O Si Si O Si O Si O O Si Si Si O O O O O Si O O O O O O O O O Si O O O Si O Si O Si O O O Si O Hf Hf Hf O O O O O O O O O O O O Hf Hf Hf O O Hf Hf Hf O Hf Hf O Hf Hf O O O O O Hf O O O Hf Hf O Hf O O O Hf O Hf O O O O O O O O Hf O O O O O O Hf Hf Hf O Hf O O O O O O Sn O Sn O O O W O O O O O O W Sn O Sn Sn O Sn O O O O", "tags": "11100010111010010101100000010100011110001100100101010010101101101001010122221122211221111112112221212121112211112111221221111222221221212221112211111111111111111111111111", "positions_angstrom": [[9.518, 6.222, 11.245], [9.001, 5.287, 10.018], [4.994, 9.722, 10.275], [1.648, 9.165, 5.778], [3.771, 7.743, 5.4], [7.476, 1.032, 6.041], [2.77, 2.309, 12.511], [8.667, 5.42, 8.454], [7.016, 6.751, 12.742], [1.808, 1.005, 12.369], [5.662, 3.872, 11.027], [5.131, 8.196, 6.187], [0.456, 9.385, 12.688], [7.151, 5.95, 8.334], [3.136, 3.356, 7.343], [9.43, 7.814, 10.872], [9.757, 3.975, 6.431], [8.442, 5.978, 12.482], [4.71, 3.02, 7.315], [3.849, 2.015, 11.24], [1.76, 4.333, 9.523], [0.182, 9.459, 6.394], [2.316, 7.725, 6.096], [6.136, 0.165, 8.063], [9.752, 8.157, 6.056], [8.655, 4.036, 7.62], [6.038, 0.501, 6.503], [2.411, 9.517, 10.842], [9.465, 2.635, 5.626], [1.782, 4.75, 11.103], [4.958, 1.707, 6.377], [1.26, 6.576, 5.677], [10.224, 6.617, 6.241], [3.871, 8.829, 11.034], [2.635, 0.944, 17.012], [5.204, 2.441, 10.43], [2.842, 2.123, 14.22], [5.891, 5.716, 7.345], [1.317, 1.88, 8.644], [0.708, 3.971, 7.148], [6.292, 10.434, 9.657], [4.663, 4.731, 11.941], [0.189, 0.71, 8.803], [9.818, 6.382, 7.813], [8.547, 9.92, 12.417], [0.458, 9.828, 7.969], [9.933, 0.17, 5.678], [6.368, 1.334, 10.492], [9.016, 1.282, 6.394], [1.695, 3.47, 12.073], [6.062, 6.858, 6.171], [0.154, 0.297, 10.369], [9.345, 1.273, 8.015], [4.539, 5.926, 8.236], [3.702, 7.528, 10.072], [2.402, 7.455, 7.706], [7.91, 5.09, 18.843], [9.585, 5.311, 5.503], [1.196, 10.28, 11.553], [3.292, 5.329, 11.34], [4.741, 8.423, 7.757], [6.98, 7.929, 11.637], [9.683, 9.853, 13.624], [5.104, 2.772, 8.859], [8.223, 8.881, 11.216], [5.697, 9.625, 5.68], [1.774, 3.389, 8.214], [0.571, 5.774, 11.472], [5.662, 4.224, 6.745], [5.591, 5.923, 12.457], [3.788, 7.325, 8.513], [7.698, 9.664, 9.9], [4.417, 4.618, 24.16], [7.917, 9.871, 24.179], [6.167, 1.954, 23.064], [7.917, 0.839, 22.786], [2.498, 4.76, 20.323], [2.778, 10.04, 20.453], [6.169, 8.576, 24.548], [4.418, 3.365, 22.576], [7.921, 8.62, 22.593], [2.689, 7.091, 14.494], [4.699, 8.932, 15.423], [6.165, 5.766, 24.593], [6.164, 0.52, 24.6], [6.728, 9.463, 16.865], [4.449, 2.076, 19.022], [2.875, 6.361, 19.093], [4.452, 8.953, 20.556], [7.946, 8.863, 20.525], [6.178, 2.213, 20.937], [4.417, 0.838, 22.778], [7.951, 3.664, 20.404], [0.81, 3.605, 20.387], [4.417, 9.872, 24.175], [0.917, 0.839, 22.779], [0.917, 4.62, 24.166], [9.677, 0.867, 19.212], [4.419, 8.618, 22.592], [1.524, 7.57, 15.986], [7.916, 4.618, 24.164], [0.97, 7.207, 19.288], [2.667, 0.522, 24.596], [6.156, 10.07, 20.811], [0.41, 5.893, 15.41], [2.63, 2.277, 20.895], [2.669, 7.208, 23.073], [9.664, 3.326, 24.539], [9.647, 2.219, 20.891], [9.708, 10.008, 20.77], [4.363, 3.584, 20.38], [0.948, 8.836, 20.461], [9.67, 8.579, 24.549], [6.25, 0.978, 19.317], [9.677, 4.805, 20.679], [4.838, 10.013, 18.572], [7.918, 6.094, 22.78], [9.666, 1.957, 23.068], [6.234, 7.452, 20.969], [9.669, 7.209, 23.074], [2.669, 5.767, 24.594], [2.776, 7.543, 20.972], [9.592, 7.509, 20.917], [6.185, 4.696, 20.699], [3.117, 8.277, 17.26], [2.668, 3.327, 24.531], [0.912, 3.366, 22.582], [9.668, 0.522, 24.6], [2.667, 1.955, 23.062], [7.917, 3.366, 22.579], [0.187, 4.642, 18.43], [9.667, 5.767, 24.594], [0.919, 6.091, 22.78], [7.862, 7.596, 18.953], [0.918, 8.617, 22.592], [6.229, 6.193, 19.258], [0.917, 9.873, 24.175], [6.168, 7.209, 23.072], [6.166, 3.324, 24.533], [2.545, 0.998, 18.959], [0.346, 2.659, 15.939], [7.883, 2.244, 18.936], [4.418, 6.091, 22.775], [2.667, 8.579, 24.546], [4.248, 8.488, 12.527], [9.423, 0.454, 17.025], [0.998, 4.488, 16.608], [7.932, 10.25, 19.029], [1.456, 0.935, 15.455], [4.558, 7.584, 19.128], [2.851, 3.64, 16.4], [4.657, 5.324, 15.014], [4.989, 8.599, 17.175], [9.911, 7.652, 17.288], [6.601, 7.276, 14.195], [10.074, 0.836, 14.258], [0.882, 2.192, 18.933], [2.226, 6.001, 17.265], [4.12, 3.669, 13.086], [4.09, 3.637, 15.099], [4.575, 7.371, 14.154], [5.411, 2.74, 15.692], [9.598, 6.331, 19.044], [8.849, 1.976, 15.664], [4.52, 5.037, 18.903], [8.645, 9.061, 16.747], [5.784, 6.999, 17.173], [0.847, 10.16, 18.899], [9.051, 8.929, 14.774], [1.234, 9.49, 15.421]]}, "structure_after_r2SCAN": {"cell_angstrom": [10.5, 10.5, 30.0], "elements": "Si O O O O O Si Si Si O O Si O O O O Si O Si O O Si Si O O O Si O O Si O O Si Si O Si O Si O O Si Si Si O O O O O Si O O O O O O O O O Si O O O Si O Si O Si O O O Si O Hf Hf Hf O O O O O O O O O O O O Hf Hf Hf O O Hf Hf Hf O Hf Hf O Hf Hf O O O O O Hf O O O Hf Hf O Hf O O O Hf O Hf O O O O O O O O Hf O O O O O O Hf Hf Hf O Hf O O O O O O Sn O Sn O O O W O O O O O O W Sn O Sn Sn O Sn O O O O", "tags": "11100010111010010101100000010100011110001100100101010010101101101001010122221122211221111112112221212121112211112111221221111222221221212221112211111111111111111111111111", "positions_angstrom": [[9.633, 6.312, 11.19], [9.042, 5.349, 10.022], [5.079, 9.756, 10.291], [1.648, 9.165, 5.778], [3.771, 7.743, 5.4], [7.476, 1.032, 6.041], [2.84, 2.404, 12.463], [8.667, 5.42, 8.454], [7.167, 6.836, 12.691], [1.871, 1.121, 12.346], [5.802, 3.946, 10.954], [5.131, 8.196, 6.187], [0.506, 9.535, 12.728], [7.151, 5.95, 8.334], [3.136, 3.356, 7.343], [9.548, 7.912, 10.843], [9.757, 3.975, 6.431], [8.602, 6.08, 12.477], [4.71, 3.02, 7.315], [3.96, 2.112, 11.27], [1.815, 4.347, 9.511], [0.182, 9.459, 6.394], [2.316, 7.725, 6.096], [6.136, 0.165, 8.063], [9.752, 8.157, 6.056], [8.655, 4.036, 7.62], [6.038, 0.501, 6.503], [2.485, 9.599, 10.89], [9.465, 2.635, 5.626], [1.897, 4.842, 11.051], [4.958, 1.707, 6.377], [1.26, 6.576, 5.677], [10.224, 6.617, 6.241], [3.93, 8.881, 11.007], [2.916, 1.359, 16.774], [5.304, 2.502, 10.415], [2.98, 2.336, 14.159], [5.891, 5.716, 7.345], [1.317, 1.88, 8.644], [0.708, 3.971, 7.148], [6.36, 10.477, 9.642], [4.824, 4.849, 11.845], [0.189, 0.71, 8.803], [9.818, 6.382, 7.813], [8.597, 10.025, 12.386], [0.458, 9.828, 7.969], [9.933, 0.17, 5.678], [6.448, 1.378, 10.481], [9.016, 1.282, 6.394], [1.814, 3.612, 12.087], [6.062, 6.858, 6.171], [0.186, 0.321, 10.382], [9.345, 1.273, 8.015], [4.539, 5.926, 8.236], [3.707, 7.584, 10.068], [2.402, 7.455, 7.706], [8.383, 5.778, 18.646], [9.585, 5.311, 5.503], [1.258, 10.372, 11.555], [3.428, 5.386, 11.25], [4.741, 8.423, 7.757], [7.103, 8.01, 11.595], [9.73, 10.118, 13.578], [5.104, 2.772, 8.859], [8.334, 8.973, 11.172], [5.697, 9.625, 5.68], [1.774, 3.389, 8.214], [0.692, 5.877, 11.402], [5.662, 4.224, 6.745], [5.753, 6.024, 12.392], [3.788, 7.325, 8.513], [7.788, 9.734, 9.858], [4.895, 5.307, 23.897], [8.395, 10.56, 23.915], [6.645, 2.643, 22.8], [8.395, 1.528, 22.522], [2.955, 5.425, 20.04], [3.193, 10.734, 20.285], [6.646, 9.265, 24.284], [4.896, 4.054, 22.312], [8.398, 9.309, 22.329], [2.83, 7.433, 14.466], [4.895, 9.276, 15.224], [6.643, 6.454, 24.329], [6.642, 1.208, 24.336], [6.959, 10.157, 16.691], [4.906, 2.769, 18.735], [3.367, 7.042, 18.807], [4.876, 9.66, 20.313], [8.387, 9.55, 20.271], [6.652, 2.871, 20.628], [4.895, 1.527, 22.515], [8.41, 4.297, 20.163], [1.309, 4.239, 20.154], [4.894, 10.561, 23.912], [1.394, 1.528, 22.515], [1.395, 5.308, 23.902], [10.176, 1.538, 18.972], [4.897, 9.306, 22.328], [1.756, 8.083, 16.039], [8.393, 5.307, 23.9], [1.421, 7.822, 19.034], [3.145, 1.211, 24.333], [6.627, 10.743, 20.451], [0.717, 6.353, 15.283], [3.112, 2.951, 20.62], [3.146, 7.897, 22.809], [10.141, 4.015, 24.275], [10.116, 2.89, 20.607], [10.14, 10.689, 20.507], [4.815, 4.264, 20.129], [1.405, 9.486, 20.217], [10.148, 9.267, 24.285], [6.672, 1.662, 18.995], [10.158, 5.471, 20.488], [5.054, 10.715, 18.331], [8.395, 6.782, 22.517], [10.144, 2.646, 22.804], [6.76, 8.124, 20.694], [10.146, 7.898, 22.81], [3.147, 6.456, 24.33], [3.256, 8.22, 20.665], [10.022, 8.183, 20.614], [6.649, 5.356, 20.446], [3.409, 8.687, 17.203], [3.146, 4.015, 24.267], [1.39, 4.055, 22.318], [10.146, 1.21, 24.336], [3.145, 2.644, 22.798], [8.394, 4.055, 22.315], [0.513, 5.174, 18.253], [10.145, 6.455, 24.33], [1.396, 6.78, 22.516], [8.296, 8.342, 18.573], [1.395, 9.306, 22.328], [6.688, 6.849, 19.031], [1.395, 10.562, 23.911], [6.646, 7.898, 22.808], [6.644, 4.013, 24.269], [3.068, 1.606, 18.734], [0.503, 3.176, 15.646], [8.347, 2.873, 18.657], [4.896, 6.78, 22.511], [3.145, 9.268, 24.282], [4.346, 8.522, 12.499], [9.971, 0.983, 16.755], [1.305, 4.881, 16.466], [8.435, 10.864, 18.654], [1.502, 1.338, 15.402], [5.089, 8.296, 18.874], [3.055, 3.899, 16.327], [4.768, 5.559, 14.971], [5.348, 9.19, 16.969], [10.344, 8.156, 17.093], [6.784, 7.388, 14.151], [10.138, 1.163, 14.07], [1.383, 2.817, 18.664], [2.569, 6.371, 17.1], [4.346, 3.856, 13.056], [4.287, 3.827, 14.995], [4.788, 7.531, 14.153], [5.626, 2.963, 15.601], [10.066, 6.932, 18.89], [9.039, 2.401, 15.414], [4.996, 5.735, 18.658], [8.914, 9.606, 16.845], [6.186, 7.621, 16.916], [1.304, 10.77, 18.664], [9.157, 9.333, 14.861], [1.496, 9.892, 15.287]]}, "run_times": ["melt and quench of 2 cells with the learned potential PET-MAD, 64 runs (170 atoms): 2,104 to 5,144 s each on 4 vCPUs (AMD EPYC, Intel Xeon).", "r²SCAN relaxation, 128 runs (170 atoms): 124 to 938 s each on 16 vCPUs (AMD EPYC, Intel Xeon).", "HSE06 single point, 3 runs (170 atoms): 432 to 1,078 s each on 16 vCPUs (AMD EPYC, Intel Xeon)."]}